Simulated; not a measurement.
{"formula": "CeCrOS2", "space_group": "C2/m", "property": "Bader charges", "method": {"name": "r²SCAN, with Bader's analysis of the density", "program": "our DFT code", "known_error": "In our tests on over 100 crystals, our DFT code's and VASP's mean charges of an element differed by 0.01 e in the median, and by about 0.3 e at most, in perchlorates, where our DFT code's match a calculation with all the electrons."}, "notes": ["Sites are numbered by element in the order of the structure's list, and are given only where an element's atoms differ by 0.05 e or more.", "A Bader charge is not an oxidation state: in a salt it's usually smaller, and in an alloy it also counts how the atoms share the space.", "Our own script averages the atoms' charges, and gives any maximum of the density on a bond between two like atoms of a non-metal or metalloid to those atoms.", "Electrons between the atoms, as in an electride, count as an atom's unless the density has a maximum there.", "The remaining notes are on the crystal's structure and ground state.", "r²SCAN leaves the 4f electron of trivalent Ce at the Fermi level, which can make an insulator a metal. A partly filled 4f shell has several states in r²SCAN, and a calculation can end in one that is up to 0.1 eV per atom above the lowest.", "Without a U, r²SCAN can turn an insulating sulfide or selenide with moments into a metal, as r²SCAN did GaV₄S₈ in our tests, though most such metals had no gap in HSE06 either.", "r²SCAN can give a metal moments that are too large, or that the real one lacks, and can choose the wrong order."], "caution": "The crystal's structure or ground state is in some doubt; see the notes after the results.", "structure": {"cell": {"a": 11.467, "b": 3.722, "c": 7.96, "beta": 90.09}, "sites": [["Ce", "4i", 0.2326, 0, 0.7064], ["Cr", "2a", 0, 0, 0], ["Cr", "2d", 0, 0.5, 0.5], ["O", "4i", 0.333, 0, 0.4398], ["S", "4i", 0.0425, 0, 0.3022], ["S", "4i", 0.3644, 0, 0.0297]], "relaxed_in": "r²SCAN", "starting_structure": "a measured one from the Crystallography Open Database"}, "values": {"mean_charges_e": {"Ce": 2.04, "Cr": 1.46, "O": -1.29, "S": -1.1}, "charges_of_unlike_sites_e": {"Cr1": 1.38, "Cr2": 1.54}, "mean_basin_volumes_Å3": {"Ce": 17.7, "Cr": 9.6, "O": 11.7, "S": 22.9}}, "ground_state": {"method": "r²SCAN", "program": "our DFT code", "energy_above_hull_meV_per_atom": 0, "magnetic_order": "ferromagnetic", "kind_of_order_is_decided_in_this_method": false}, "notes_on_the_results": {"notes": ["The remaining notes are on the crystal's structure and ground state.", "The magnetic order is undecided, since the runs disagree on how the lowest states rank."]}, "run_times": {"this_property": ["Our DFT code, r²SCAN single point with Bader charges (10 atoms, 540 k-points, spin-polarised): 2.1 min on 16 vCPUs (AMD EPYC)."]}}